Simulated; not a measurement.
{"step": "Al(C2H5)3Cl* + NiCl* → Al(C2H5)2Cl* + Ni(C2H5)Cl*", "face": "NiAl(110)", "about": "Part of a network of reactions for the thermal atomic layer deposition of NiAl on itself. The slab was cut from the crystal at rev-vdW-DF2's lattice (a = 2.881 Å), and is 6.2 Å thick, with its lowest 50% of atoms held and Al and Ni outermost. In rev-vdW-DF2 it had the lowest surface energy of 8 endings of 5 low-index faces that aren't polar, each in its smallest cell, at chemical potentials midway between those of the film's equilibria with its two neighbouring solids. In rev-vdW-DF2's tests of this slab with Cl, CO and an adatom, a finer k-mesh than the energies' moved an energy of adsorption by up to 0.02 eV (1.2%), a wider cell (where the site was the same) by 0.01 eV (1.1%), and more held layers by 0.04 eV (2.9%), where the percentages are of those energies' mean size.", "method": "Plane-wave PAW DFT in our DFT code. rev-vdW-DF2 made the structures and vibrations, from starts that learned potentials proposed, and r²SCAN+rVV10, optB88-vdW and RPBE are single points on those structures. optB88-vdW is close kin to rev-vdW-DF2, so their agreement shows little, and RPBE has no dispersion, so it binds large fragments too weakly. A star marks what is adsorbed. Each fragment is alone in its cell on a clean face, where a film that grows is crowded and rough. Energies are electronic, with no zero-point energy unless they say so. The slab is Al56Ni56, with its lowest 56 atoms held, in a cell of 1.64 nm² by 27.5 Å, with a dipole correction. Its k-mesh is 2×2 shifted for structures and 3×3 for energies, which are extrapolated from a Gaussian smearing of 0.2 eV. Each energy had a search for lower electronic states. rev-vdW-DF2's also tested for a magnet, and the other methods have spin only where it found one. Wavenumbers are with the slab held still, so by the reduced mass the stretch of a bond to one of its atoms is too low, by up to about half where that atom is much the lighter. Reactants and products are each at their lowest found, and apart, from runs that aren't among those timed here. Atoms count as bonded within 1.22 times the sum of their covalent radii plus 0.1 Å, and hollows of different stacking aren't told apart.", "search": "The learned potential PET-MAD began 36 scans and 80 guesses with the bonds half made, and refined the lowest. Another learned potential climbed from 32 copies of the lowest tops. DFT tried 2 of the lowest paths, and a lower one may exist. Moves between sites and conformers are taken to be faster than the step. One calculator jumped between all these structures, which is the likely cause of any warning on its trajectory's energy.", "known_errors": ["Against 15 barriers of small molecules on Ru, Rh, Ir and NiAl, derived from measurements (three are those of functionals that match molecular beams, one of them RPBE), the mean absolute error was 0.41 eV (46% of the mean size) in rev-vdW-DF2, 0.50 (55%) in r²SCAN+rVV10, 0.35 (39%) in optB88-vdW and 0.16 (18%) in RPBE. On average rev-vdW-DF2 put the 7 from the gas 0.56 eV (77%) too low, the 5 splittings on the surface 0.29 eV (31%) too low and the 3 recombinations 0.28 eV (22%) too high. In rev-vdW-DF2, 29 differences between them of over 0.2 eV (0.87 on average) were 58% off, and 86% had the right sign. So rev-vdW-DF2 missed our pass mark (0.2 eV and 25%, with differences under 50% off and 85% right in sign). RPBE met it. Trends between faces are barely tested. No measured case had a halogen, a precursor or a large ligand, or was on Mo or a silicide.", "In all 26 whole reactions that were checked against tabulated enthalpies (of metal halides, carbonyls and RuO₄), all four methods put the way from the gaseous precursor to the film too far uphill, by a mean 1.6 to 1.9 eV a molecule (47% to 57% of the mean size). Their spread doesn't show this error, and how it's shared among the steps is unknown.", "A random 162 steps were searched again on PET-MAD alone, about three times as hard and from another seed. In rev-vdW-DF2 its top was over 0.1 eV lower (about 14% of a typical barrier) in 24, and that much higher in 11. Only 10 of the lower ones were converged saddles that lead to the products, and those were at most 0.5 eV lower.", "As a test of the program alone, VASP made r²SCAN+rVV10 single points on the same structures for 1099 steps of smaller fragments without spin. Its barriers differed from our DFT code's by a mean 0.004 eV (0.6% of their mean size), and by at most 0.03."], "outcome": "On the lowest proposed path DFT couldn't converge this step's saddle, so the barrier is only an estimate, which may be too high or too low. The top is no stationary point: DFT relaxed it with its reacting coordinates held where PET-MAD's path was highest, and with springs on any other bond within the adsorbate that was about to part. ", "reaction_energy_eV": {"rev-vdW-DF2": -0.93, "r²SCAN+rVV10": -1.09, "optB88-vdW": -0.81, "RPBE": -0.84, "range": "0.28 eV, 31% of their mean size (0.28 eV without RPBE)", "signs": "agree"}, "in_rev-vdW-DF2": {"apart": {"Al(C2H5)3Cl*": "C to 1 Al; Cl to 1 Al", "NiCl*": "Ni to 2 Al and 2 Ni; Cl to 1 Al", "Al(C2H5)2Cl*": "Al to 2 Al and 1 Ni; Cl to 1 Al", "Ni(C2H5)Cl*": "Ni to 2 Al and 2 Ni; C to 1 Al; Cl to 1 Al"}, "at_the_top": {"bonds_to_the_slab_Å": {"Ni24–Al(s)": [2.32, 2.32], "Ni24–Ni(s)": [2.55, 2.64], "Cl25–Ni(s)": [2.35]}, "own_bonds_Å": {"Al1–C2": 1.96, "C2–C5": 1.54, "C9–C12": 1.52, "Al1–C16": 1.96, "C16–C19": 1.54, "Al1–Cl23": 2.16, "C9–Ni24": 1.91, "Ni24–Cl25": 2.18}, "bader_charge_e": -1.22, "bader_charges_e": {"Al1": 2.22, "C2": -0.69, "C5": 0.02, "C9": -0.22, "C12": 0.02, "C16": -0.68, "C19": 0.04, "Cl23": -0.83, "Ni24": -0.36, "Cl25": -0.53}, "work_function_eV": {"clean": 4.87, "with_it": 4.56}, "d_band_centre_of_the_bonded_atoms_when_clean_eV": -1.54, "largest_move_of_a_slab_atom_Å": 0.23, "wavenumbers_cm-1": "8i 27 36 41 52 55 57 69 73 78 88 99 103 113 133 140 153 168 177 194 202 242 251 252 304 305 392 506 523 530 593 613 641 822 893 896 905 934 941 976 982 993 1069 1170 1178 1182 1211 1212 1327 1350 1362 1372 1383 1393 1423 1433 1444 1447 1450 1458 2714 2876 2895 2895 2905 2908 2931 2935 2936 2964 2968 2976 2983 2994 3001", "structure_Å": "Al1 0.00 0.00 4.35; C2 -0.74 1.74 3.83; H3 -1.48 2.05 4.58; H4 -1.32 1.60 2.89; C5 0.31 2.85 3.62; H6 -0.15 3.79 3.26; H7 1.07 2.55 2.88; H8 0.85 3.09 4.55; C9 -2.10 -1.74 2.52; H10 -2.40 -0.74 2.15; H11 -1.14 -1.58 3.09; C12 -3.19 -2.37 3.37; H13 -3.39 -1.75 4.27; H14 -2.93 -3.38 3.72; H15 -4.13 -2.45 2.80; C16 -0.53 -1.12 5.87; H17 -1.63 -1.07 5.96; H18 -0.14 -0.62 6.77; C19 -0.05 -2.59 5.84; H20 -0.37 -3.13 6.74; H21 1.04 -2.66 5.77; H22 -0.46 -3.13 4.97; Cl23 1.79 -0.63 3.31; Ni24 -1.18 -3.15 1.62; Cl25 -0.01 -4.86 2.30; Al(s) 0.09 -2.22 -0.09; Al(s) -2.46 -4.03 -0.10; Ni(s) 0.01 -4.82 -0.05; Ni(s) -2.32 -1.52 0.02"}}, "notes": ["Whatever has over nine atoms other than H is in a wider cell than the rest. Each energy is taken against its own cell's clean slab.", "In r²SCAN+rVV10, RPBE the top lies below the reactants or the products, so the barrier is only the rise to the higher of those."], "run_times": ["a search for a fragment's poses with the learned potential PET-MAD (135 atoms): 2,278 s on 16 vCPUs (Intel Xeon).", "a search for a step's saddles with the learned potential PET-MAD (137 atoms): 8,460 s on 16 vCPUs (Intel Xeon).", "rev-vdW-DF2 search for a saddle and its ends in our DFT code, with the learned potential PET-MAD choosing the steps (137 atoms): 5,595 s on 16 vCPUs (AMD EPYC).", "rev-vdW-DF2 relaxation of a slab in our DFT code (112 atoms): 39 s on 16 vCPUs (AMD EPYC).", "rev-vdW-DF2 single point on a slab in our DFT code, with a search for lower electronic states, 3 runs (112 to 137 atoms): 33 to 503 s each on 16 vCPUs (AMD EPYC).", "r²SCAN+rVV10 single point on a slab in our DFT code, with a search for lower electronic states, 2 runs (112 to 137 atoms): 213 to 281 s each on 16 vCPUs (AMD EPYC).", "optB88-vdW single point on a slab in our DFT code, with a search for lower electronic states, 2 runs (112 to 137 atoms): 73 to 115 s each on 16 vCPUs (AMD EPYC).", "RPBE single point on a slab in our DFT code, with a search for lower electronic states, 2 runs (112 to 137 atoms): 48 to 94 s each on 16 vCPUs (AMD EPYC).", "searches for saddles and their ends with a learned potential, and not DFT (137 atoms): 21 s on one shared H100.", "rev-vdW-DF2 force constants of an adsorbate by finite differences in our DFT code, 5 runs (137 atoms): 832 to 1,854 s each on 16 vCPUs (AMD EPYC, Intel Xeon)."]}